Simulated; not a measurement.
{"formula": "KPu2Br8", "space_group": "P-1", "property": "magnetic ground state among collinear orders", "method": {"name": "r²SCAN+U (U = 1 eV on Pu)", "program": "dft", "known_error": "Our tests don't give its error for the magnetic order of a compound of Np or Pu, and it can choose the wrong order, or give one to a crystal that really has none."}, "notes": ["The moments are spins alone, and a site's is that within a sphere whose radius is about 0.4 of its atom's shortest bond.", "A label such as Br2 counts that element's sites, in the structure's order.", "The values with spin–orbit coupling rest on a further run, with no atom moved and the spins started along c. All the others leave it out. A small change in an actinide's spin doesn't show that the coupling matters little.", "The polarisation is averaged over about 0.1 eV.", "The moments on plutonium are the spins alone, without the orbital moment, which opposes the spin and is usually as large or larger. The real moments on plutonium, and their order, may be quite different, or they may vanish.", "The ground state's two gaps alone don't show whether spin–orbit coupling has inverted the bands."], "caution": "Some of these results are doubtful; see the notes after them.", "values": {"magnetic_order": "ferromagnetic", "kind_of_order_is_decided_in_this_method": false, "net_moment_μB_per_formula_unit": 9.0, "magnetisation_T": 0.26, "site_moments_μB": {"Pu": 4.42, "Br2": -0.06, "Br4": -0.06, "Br1": -0.05, "Br3": -0.05}, "spin_polarisation_at_fermi_level_percent": 100, "whole_band_gap_of_the_insulating_spin_eV": 3.08, "with_spin_orbit": {"sizes_of_spin_moments_μB": {"Pu": 4.23}, "net_spin_moment_μB_per_formula_unit": 8.72}, "without_it_on_the_same_k_points": {"sizes_of_spin_moments_μB": {"Pu": 4.42}, "net_spin_moment_μB_per_formula_unit": 9.0}, "list_of_orders": [{"order": "parallel spins", "energy_meV_per_magnetic_atom": 0}, {"order": "spins opposed in none of the Pu–Pu pairs at 4.47 Å, none at 4.78 Å and all at 7.54 Å", "energy_meV_per_magnetic_atom": 0.2}, {"order": "spins opposed in none of the Pu–Pu pairs at 4.47 Å, all at 4.78 Å and none at 7.54 Å", "energy_meV_per_magnetic_atom": 1.8}, {"order": "spins opposed in none of the Pu–Pu pairs at 4.47 Å, all at 4.78 Å and all at 7.54 Å", "energy_meV_per_magnetic_atom": 2.0}, {"order": "spins opposed in all of the Pu–Pu pairs at 4.47 Å, none at 4.78 Å and none at 7.54 Å", "energy_meV_per_magnetic_atom": 2.1}]}, "structure": {"cell": {"a": 7.027, "b": 7.257, "c": 8.416, "alpha": 75.87, "beta": 82.89, "gamma": 77.62}, "sites": [["K", "1a", 0, 0, 0], ["Pu", "2i", 0.3101, 0.3207, 0.4374], ["Br", "2i", 0.0711, 0.7162, 0.3854], ["Br", "2i", 0.1605, 0.3005, 0.1596], ["Br", "2i", 0.3568, 0.9457, 0.6816], ["Br", "2i", 0.4172, 0.4263, 0.72]], "relaxed_in": "r²SCAN+U (U = 1 eV on Pu)", "starting_structure": "a calculated one from the Alexandria database"}, "ground_state": {"method": "r²SCAN+U", "program": "dft", "energy_above_hull_meV_per_atom": 32}, "notes_on_the_results": {"notes": ["By their coarse meshes of k-points, the list's energies can be several meV off.", "The crystal's relaxation moved far from the starting structure.", "The crystal's relaxation began in space group C2/m with 11 atoms in the primitive cell, and didn't keep that symmetry.", "The magnetic order is undecided, since the lowest states are too close to rank with confidence. One of them has opposed spins and no net moment, and the values are for another.", "This is the lowest state found from 22 collinear starts. The list's distances and energies, per Pu, are from rougher runs with fewer k-points, on the structure relaxed from parallel spins. With the full k-points, and relaxed only where that promised a gain, the best other state lies 0.2 meV per Pu higher. The list leaves out further states, from +2.3 up.", "The electrons with a U may settle in several states, and this is the lowest that a search found in this cell. The orbitals with a U have less symmetry than the starting structure, and the atoms were free to follow. An order of f orbitals can distort a crystal far more here than it really does.", "The ground state's Fermi level lies about 0.1 eV above a gap of about 0.5 eV, with 1 electron between them for every 11 atoms, and about 0.2 eV below a gap of about 0.6 eV, with 1 hole between them for every 11 atoms. It is a half-metal, with its gap in the minority spin.", "The crystal comes out as a metal with its U, which suits insulators: a U favours moments, and an order of charges or orbitals that would open a gap can be missed."]}}